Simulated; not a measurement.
{"formula": "CsGdCdSe3", "space_group": "Cmcm", "property": "the gap and the moments in a hybrid functional", "method": {"name": "a hybrid functional, starting from the crystal as relaxed in r²SCAN+rVV10", "program": "dft", "settings": {"hybrid": "B3LYP"}, "run_in": "B3LYP", "as_run": ["The DFT code calculated the crystal as relaxed in r²SCAN+rVV10, with no atom moved and in its magnetic order, in B3LYP, which has 20% exact exchange at every range, with parameters fitted to molecules."], "in_general": "Bands and any moments are made self-consistent in the hybrid from the ground state's magnetic order, with atoms held and without spin–orbit coupling. The less a crystal screens, the more exact exchange it needs. In our tests against 125 nonmagnetic solids' measured gaps, HSE06 was mostly nearer where PBE0 gave under 5 eV, which averaged 0.5 too wide. PBE0 was nearer above. Beyond 6.5 eV both fell short. The DFT code gives the levels and the moments, and our own scripts find the band edges among them."}, "notes": ["The DFT code calculated the crystal as relaxed in r²SCAN+rVV10, with no atom moved and in its magnetic order, in B3LYP, which has 20% exact exchange at every range, with parameters fitted to molecules."], "values": {"band_gap_by_B3LYP_in_eV": 3.44}, "structure": {"cell": {"a": 4.281, "b": 15.797, "c": 11.156}, "sites": [["Cs", "4c", 0, 0.2571, 0.25], ["Gd", "4a", 0, 0, 0], ["Cd", "4c", 0, 0.5423, 0.25], ["Se", "4c", 0, 0.9403, 0.25], ["Se", "8f", 0, 0.3782, 0.5463]], "relaxed_in": "r²SCAN+rVV10", "starting_structure": "a measured one from the Crystallography Open Database"}, "notes_on_the_results": {"notes": ["Band gap (B3LYP): 3.44 eV, direct. That is in the zone of the magnetic cell, which is twice as large as the crystal's primitive cell and folds its bands. r²SCAN+rVV10's own gap is 2.55 eV, and its least direct gap is 2.57 eV.", "Moments in B3LYP: Gd 6.99 (6.99 before) μB, with a net moment of 0.00 μB per formula unit."]}, "run_times": {"this_calculation": ["B3LYP single point with band energies (24 atoms, 12 k-points, bands at 6 k-points, spin-polarised): 1.7 min on 32 vCPUs (AMD EPYC)."]}}